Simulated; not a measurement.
{"formula": "SrMg3Pd", "space_group": "P2_1/m", "property": "optical response and colour of a metal", "method": {"name": "r²SCAN", "program": "dft", "known_error": "In our tests on 21 metals, its reflectance near 633 nm missed the measured one by 4 percentage points in the median, but by 19 to 28 in copper, TiN and AuAl₂, and in an earlier test by 38 in VN."}, "notes": ["The spectrum is that of independent particles, without local fields or spin–orbit coupling. The free electrons' damping isn't calculated, but taken as 0.1 eV. The transitions between bands are smeared by 0.1 eV, and their lifetimes, which would smooth peaks and dips, are left out.", "A reflectance is a flat surface's at normal incidence, and the colour is that of its mirror reflection in daylight. They and ε are means over polarisations. The film is free-standing and has that mean ε, and the sunlight is AM1.5G. The sphere is far smaller than the wavelength, and a value for a range is a mean over photon energy.", "The lowest plasmon is taken as the first energy at which ε₁ rises through zero with an ε₂ under 2, or under 5 if that zero is sharp. The strongest peak of energy loss can lie far higher. Over 8 eV ε₁ often grazes zero, so the plasmon can be many eV wide, and another zero could have counted. Its energy hasn't been tested against measurement."], "values": {"unscreened_plasma_energy_of_free_electrons_eV": 4.26, "least_unscreened_plasma_energy_over_polarisations_eV": 3.82, "polarisation_of_plasmon_and_onset": "in the direction in which the crystal conducts best", "lowest_plasmon_eV": 8.84, "interband_onset_eV": null, "reflectance_percent": {"450 nm": 65, "550 nm": 73, "633 nm": 78, "650 nm": 78}, "permittivity_at_633_nm": {"ε1": -15, "ε2": 8.9}, "interband_ε2": {"0.5 eV": 110, "0.75 eV": 60, "1 eV": 42, "1.25 eV": 25, "1.5 eV": 17, "2 eV": 8.1, "3 eV": 4.8, "5 eV": 2.2}, "plasmonic_quality_−ε1/ε2_at_633_nm": 1.6, "colour_CIELAB": {"L*": 89, "a*": 1, "b*": 7, "C*": 7}, "sunlight_absorbed_by_an_opaque_piece_percent": 24, "daylight_through_a_10_nm_film_percent": 42, "width_of_hyperbolic_range_eV": 0.0, "absorption_of_a_small_sphere_in_water_um2_per_um3": {"400 to 700 nm": 30, "700 to 1350 nm": 3.1}, "mean_interband_ε2_from_800_to_2500_nm": 45}, "structure": {"cell": {"a": 5.875, "b": 6.184, "c": 7.437, "beta": 112.92}, "sites": [["Sr", "2e", 0.0684, 0.25, 0.3735], ["Mg", "2e", 0.0406, 0.25, 0.8752], ["Mg", "4f", 0.4694, 0.5055, 0.2028], ["Pd", "2e", 0.6416, 0.25, 0.5325]], "relaxed_in": "r²SCAN", "starting_structure": "a calculated one from the Alexandria database"}, "ground_state": {"method": "r²SCAN", "program": "dft", "energy_above_hull_meV_per_atom": 57, "magnetic_order": "none"}, "notes_on_the_results": {"notes": ["The free electrons' plasma energy is 4.26 eV (4.9 perpendicular to the ab plane, 4.0 along b and 3.8 along a). The plasmon is given for light polarised in the direction in which the crystal conducts best. With the transitions between bands, the lowest plasmon lies at 8.84 eV, where that polarisation's ε₁ rises through zero and ε₂, with the free electrons' part, is 0.65.", "For light polarised in the direction in which the crystal conducts best, the ε₂ of the transitions between bands is already over 1 at 0.3 eV, the lowest energy that is looked at, so no onset is given. A clear window, in which it stays under 1 just above the plasmon, is looked for only where the plasmon lies under 5 eV.", "At 633 nm, depending on the polarisation, the reflectance runs from 76 to 80%, a contrast of 3 points by the unrounded values.", "The absorption of a small sphere of it in water has no strong, clear peak between 0.5 and 5 eV, but rises to 178 μm² per μm³ by 5 eV. The sphere's plasmon needs ε₁ near −3.5 and a small ε₂."]}, "run_times": {"this_property": ["r²SCAN single point with independent-particle optics (10 atoms, 252 k-points, 126-point k-mesh for the optics, 150 bands, k·p interpolation between the k-points): 38 s on 16 vCPUs (AMD EPYC)."]}}